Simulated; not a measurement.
{"series": "Fe through openings in monolayer h-BN", "what_changes": "the opening", "about": "These values are gathered from the members' own records, and the series may have further members that aren't given here. A pair of members is compared in the methods that have both. The methods disagree on it if two put it in opposite orders, each by more than any stated margin, and it's otherwise too close to tell if one is within that margin. Signs are counted likewise. A percentage is null where the mean size is within the margin. Agreement between methods doesn't show that they're right.", "quantities": [{"quantity": "the barrier for one neutral atom to pass through, from where it lands on the upper face (0 where it falls into the opening; a low one can hide a deep trap, as it leaves out the energy to get away), in eV", "methods_and_checks": ["Plane-wave PAW DFT in our DFT code, on a neutral, free-standing sheet. r²SCAN+rVV10 (in TaS₂ and NbS₂, rev-vdW-DF2) relaxed the minima and paths, which the learned potential PET-MAD-S 1.6 proposed, and the other functionals are single points at its structures. The barriers are unchecked, as we found no measured one for a metal's passage through a known opening. Against related measurements, mostly on supported sheets or bulk crystals, r²SCAN+rVV10 missed two of our marks. Taking a top under the free atom's energy plus 0.3 eV as passable, it gave 4 of 5 reported outcomes (3 of them inferred with DFT's help), but not the only one that was blocked, Au at bilayer silica. For K on graphene it gave a binding 46% (0.46 eV) stronger, and a height just over 7% lower, than those on graphite, against marks of 25% and 7%. It met our marks on 6 bond lengths in graphene's holes (1.2% off on average; 4 are EXAFS fits of N-doped carbon powders) and on adatoms' sites and magnetism (5 of 6 right, but not Co's site). The search can miss a lower path or minimum. A second one, with other random starts and twice the effort, moved 5 of 58 random cases' barriers by over 0.1 eV: one down by 0.4 eV (53%), and four up by 8 to 14%. Another learned potential led DFT to a barrier over 0.1 eV lower in 2 of 27 (by 4 to 5%), and to such a deeper minimum in 1 of 28 (by 7% of its binding). Cells about twice as large moved 10 barriers by 0.05 eV on average (1.5% of their mean, but 45% of the smallest), and their binding energies by up to 7%, though the cases that depend most on the k-mesh weren't among them. In 4 cases VASP, on the same structures, differed by up to 0.02 eV in the barrier (at most 8%) and up to 0.13 eV in the binding energy (29% of that one)."], "members": [{"member": "a 21.8° tilt boundary of pentagons and heptagons, with B–B bonds", "note": "In r²SCAN+rVV10 the cell's moment is 4 μB at the upper landing and 2 at the top, so the barrier assumes that the spin changes freely on the way.", "r²SCAN+rVV10": 1.83, "HSE06+rVV10": 2.36, "rev-vdW-DF2": 1.41, "RPBE": 1.49}, {"member": "a 21.8° tilt boundary of pentagons and heptagons, with N–N bonds", "note": "A trap lies on the path, out of which the atom has to climb about 1.5 eV in r²SCAN+rVV10, more than the barrier from above. On the way from below the atom meets a trap, out of which it has to climb about 1.9 eV in r²SCAN+rVV10, more than the barrier from that side.", "r²SCAN+rVV10": 0.81, "HSE06+rVV10": 1.09, "rev-vdW-DF2": 0.86, "RPBE": 0.82}, {"member": "no defect", "note": "In r²SCAN+rVV10 the cell's moment is 4 μB at the upper landing and 2 at the top, so the barrier assumes that the spin changes freely on the way.", "r²SCAN+rVV10": 5.28, "HSE06+rVV10": 6.05, "rev-vdW-DF2": 4.62, "RPBE": 4.6}, {"member": "a single B vacancy", "note": "In r²SCAN+rVV10 the opening holds the atom 8.4 eV more tightly than the perfect sheet does, so getting away costs more than passing.", "r²SCAN+rVV10": 1.01, "HSE06+rVV10": 0.96, "rev-vdW-DF2": 0.96, "RPBE": 1.05}, {"member": "a single B vacancy whose 3 rim atoms are replaced by O", "note": "In r²SCAN+rVV10 the cell's moment is 4 μB at the upper landing and 2 at the top, so the barrier assumes that the spin changes freely on the way.", "r²SCAN+rVV10": 2.16, "HSE06+rVV10": 2.67, "rev-vdW-DF2": 1.62, "RPBE": 1.76}, {"member": "a single N vacancy", "note": "In r²SCAN+rVV10 the opening holds the atom 3.4 eV more tightly than the perfect sheet does, so getting away costs more than passing.", "r²SCAN+rVV10": 3.09, "HSE06+rVV10": 3.35, "rev-vdW-DF2": 2.99, "RPBE": 3.18}, {"member": "a divacancy", "note": "In r²SCAN+rVV10 the opening holds the atom 7.4 eV more tightly than the perfect sheet does, so getting away costs more than passing.", "r²SCAN+rVV10": 0.16, "HSE06+rVV10": 0.14, "rev-vdW-DF2": 0.22, "RPBE": 0.24}, {"member": "a four-atom hole (one B and its three neighbours)", "note": "From above the atom relaxes as far as it does from below, so no barrier was found on the way in. What holds it back is the depth of its minimum. In r²SCAN+rVV10 the opening holds the atom 2.4 eV more tightly than the perfect sheet does, so getting away costs more than passing.", "r²SCAN+rVV10": 0.0}, {"member": "a four-atom hole (one N and its three neighbours)", "note": "In r²SCAN+rVV10 the opening holds the atom 7.6 eV more tightly than the perfect sheet does, so getting away costs more than passing.", "r²SCAN+rVV10": 0.06, "HSE06+rVV10": 0.07, "rev-vdW-DF2": 0.03, "RPBE": 0.07}, {"member": "a four-atom hole (one N and its three neighbours) whose 6 rim atoms are replaced by O", "r²SCAN+rVV10": 0.72, "HSE06+rVV10": 0.59, "rev-vdW-DF2": 0.59, "RPBE": 0.88}, {"member": "a four-atom hole (one N and its three neighbours) whose 6 rim atoms each carry one H", "r²SCAN+rVV10": 0.74, "HSE06+rVV10": 0.79, "rev-vdW-DF2": 0.67, "RPBE": 0.73}, {"member": "a six-atom hole (one ring)", "note": "From above the atom relaxes as far as it does from below, so no barrier was found on the way in. What holds it back is the depth of its minimum. In r²SCAN+rVV10 the opening holds the atom 4.8 eV more tightly than the perfect sheet does, so getting away costs more than passing.", "r²SCAN+rVV10": 0.0}, {"member": "a six-atom hole (one ring) whose 6 rim atoms each carry one H", "note": "In r²SCAN+rVV10 the cell's moment is 4 μB at the upper landing and 2 at the top, so the barrier assumes that the spin changes freely on the way.", "r²SCAN+rVV10": 0.71, "HSE06+rVV10": 1.02, "rev-vdW-DF2": 0.22, "RPBE": 0.37}], "agreement": {"margin": 0.1, "all methods": {"on_each_member's_sign": {"agree": 10, "disagree": 0, "too_close_to_tell": 1}, "on_each_pair's_order": {"agree": 45, "disagree": 4, "too_close_to_tell": 6}}, "HSE06+rVV10 against r²SCAN+rVV10": {"on_each_member's_sign": {"agree": 10, "disagree": 0, "too_close_to_tell": 1}, "on_each_pair's_order": {"agree": 46, "disagree": 1, "too_close_to_tell": 8}, "mean_difference": 0.229, "mean_absolute_difference_as_percent_of_the_mean_size": 17.6, "mean_absolute_difference_in_changes_between_members_as_percent_of_their_mean_size": 20.7}, "rev-vdW-DF2 against r²SCAN+rVV10": {"on_each_member's_sign": {"agree": 10, "disagree": 0, "too_close_to_tell": 1}, "on_each_pair's_order": {"agree": 46, "disagree": 0, "too_close_to_tell": 9}, "mean_difference": -0.216, "mean_absolute_difference_as_percent_of_the_mean_size": 15.7, "mean_absolute_difference_in_changes_between_members_as_percent_of_their_mean_size": 18.2}, "RPBE against r²SCAN+rVV10": {"on_each_member's_sign": {"agree": 10, "disagree": 0, "too_close_to_tell": 1}, "on_each_pair's_order": {"agree": 48, "disagree": 0, "too_close_to_tell": 7}, "mean_difference": -0.125, "mean_absolute_difference_as_percent_of_the_mean_size": 13.0, "mean_absolute_difference_in_changes_between_members_as_percent_of_their_mean_size": 18.4}}}, {"quantity": "the atom's binding energy in the deepest minimum that was found at the opening with the sheet's atoms in their places, from the free atom (positive where it binds), in eV", "methods_and_checks": ["Plane-wave PAW DFT in our DFT code, on a neutral, free-standing sheet. r²SCAN+rVV10 (in TaS₂ and NbS₂, rev-vdW-DF2) relaxed the minima and paths, which the learned potential PET-MAD-S 1.6 proposed, and the other functionals are single points at its structures. The barriers are unchecked, as we found no measured one for a metal's passage through a known opening. Against related measurements, mostly on supported sheets or bulk crystals, r²SCAN+rVV10 missed two of our marks. Taking a top under the free atom's energy plus 0.3 eV as passable, it gave 4 of 5 reported outcomes (3 of them inferred with DFT's help), but not the only one that was blocked, Au at bilayer silica. For K on graphene it gave a binding 46% (0.46 eV) stronger, and a height just over 7% lower, than those on graphite, against marks of 25% and 7%. It met our marks on 6 bond lengths in graphene's holes (1.2% off on average; 4 are EXAFS fits of N-doped carbon powders) and on adatoms' sites and magnetism (5 of 6 right, but not Co's site). The search can miss a lower path or minimum. A second one, with other random starts and twice the effort, moved 5 of 58 random cases' barriers by over 0.1 eV: one down by 0.4 eV (53%), and four up by 8 to 14%. Another learned potential led DFT to a barrier over 0.1 eV lower in 2 of 27 (by 4 to 5%), and to such a deeper minimum in 1 of 28 (by 7% of its binding). Cells about twice as large moved 10 barriers by 0.05 eV on average (1.5% of their mean, but 45% of the smallest), and their binding energies by up to 7%, though the cases that depend most on the k-mesh weren't among them. In 4 cases VASP, on the same structures, differed by up to 0.02 eV in the barrier (at most 8%) and up to 0.13 eV in the binding energy (29% of that one)."], "members": [{"member": "a 21.8° tilt boundary of pentagons and heptagons, with B–B bonds", "r²SCAN+rVV10": 1.2, "HSE06+rVV10": 0.61, "rev-vdW-DF2": 1.11, "RPBE": 0.68}, {"member": "a 21.8° tilt boundary of pentagons and heptagons, with N–N bonds", "r²SCAN+rVV10": 1.62, "HSE06+rVV10": 0.76, "rev-vdW-DF2": 1.8, "RPBE": 1.47}, {"member": "no defect", "r²SCAN+rVV10": 0.39, "HSE06+rVV10": -0.01, "rev-vdW-DF2": 0.29, "RPBE": -0.15}, {"member": "a single B vacancy", "r²SCAN+rVV10": 8.77, "HSE06+rVV10": 8.46, "rev-vdW-DF2": 8.64, "RPBE": 7.94}, {"member": "a single B vacancy whose 3 rim atoms are replaced by O", "r²SCAN+rVV10": 0.74, "HSE06+rVV10": 0.32, "rev-vdW-DF2": 0.54, "RPBE": -0.06}, {"member": "a single N vacancy", "r²SCAN+rVV10": 3.81, "HSE06+rVV10": 2.85, "rev-vdW-DF2": 4.28, "RPBE": 3.5}, {"member": "a divacancy", "r²SCAN+rVV10": 7.75, "HSE06+rVV10": 7.32, "rev-vdW-DF2": 7.42, "RPBE": 6.68}, {"member": "a four-atom hole (one B and its three neighbours)", "r²SCAN+rVV10": 2.78, "HSE06+rVV10": 1.81, "rev-vdW-DF2": 2.81, "RPBE": 2.12}, {"member": "a four-atom hole (one N and its three neighbours)", "r²SCAN+rVV10": 8.01, "HSE06+rVV10": 7.27, "rev-vdW-DF2": 6.82, "RPBE": 5.91}, {"member": "a four-atom hole (one N and its three neighbours) whose 6 rim atoms are replaced by O", "r²SCAN+rVV10": 0.61, "HSE06+rVV10": 0.12, "rev-vdW-DF2": 0.45, "RPBE": -0.03}, {"member": "a four-atom hole (one N and its three neighbours) whose 6 rim atoms each carry one H", "r²SCAN+rVV10": 0.55, "HSE06+rVV10": 0.12, "rev-vdW-DF2": 0.43, "RPBE": -0.1}, {"member": "a six-atom hole (one ring)", "r²SCAN+rVV10": 5.18, "HSE06+rVV10": 4.72, "rev-vdW-DF2": 4.99, "RPBE": 4.59}, {"member": "a six-atom hole (one ring) whose 6 rim atoms each carry one H", "r²SCAN+rVV10": 0.71, "HSE06+rVV10": 0.18, "rev-vdW-DF2": 0.56, "RPBE": 0.11}], "agreement": {"margin": 0.1, "all methods": {"on_each_member's_sign": {"agree": 9, "disagree": 1, "too_close_to_tell": 3}, "on_each_pair's_order": {"agree": 69, "disagree": 2, "too_close_to_tell": 7}}, "HSE06+rVV10 against r²SCAN+rVV10": {"on_each_member's_sign": {"agree": 12, "disagree": 0, "too_close_to_tell": 1}, "on_each_pair's_order": {"agree": 73, "disagree": 0, "too_close_to_tell": 5}, "mean_difference": -0.584, "mean_absolute_difference_as_percent_of_the_mean_size": 18.0, "mean_absolute_difference_in_changes_between_members_as_percent_of_their_mean_size": 7.2}, "rev-vdW-DF2 against r²SCAN+rVV10": {"on_each_member's_sign": {"agree": 13, "disagree": 0}, "on_each_pair's_order": {"agree": 73, "disagree": 1, "too_close_to_tell": 4}, "mean_difference": -0.152, "mean_absolute_difference_as_percent_of_the_mean_size": 7.9, "mean_absolute_difference_in_changes_between_members_as_percent_of_their_mean_size": 10.1}, "RPBE against r²SCAN+rVV10": {"on_each_member's_sign": {"agree": 9, "disagree": 1, "too_close_to_tell": 3}, "on_each_pair's_order": {"agree": 70, "disagree": 1, "too_close_to_tell": 7}, "mean_difference": -0.728, "mean_absolute_difference_as_percent_of_the_mean_size": 22.5, "mean_absolute_difference_in_changes_between_members_as_percent_of_their_mean_size": 12.9}}}]}